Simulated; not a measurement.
{"molecule": "ReO3(NH2)", "what": "The cross section and rate for the ionisation of amidotrioxorhenium by electrons, with its polarisability, in the gas", "formula": "H2NO3Re", "ligands": {"NH2": "amido"}, "about": "Each species is calculated as one molecule in vacuum, in its lowest form found. Molecules are chosen to fill series, and some have never been made.", "series": ["The ions of ReO3X, in the gas", "The ions of ReOₙ(NH2), in the gas"], "method": {"structure": "The lowest form found of the neutral, a singlet, from starts that the learned potential OrbMol-v2 proposed. It was relaxed in ωB97X-D3(BJ), in PySCF.", "cross_section": "The binary-encounter-Bethe (BEB) model of Kim and Rudd (Phys. Rev. A 50, 3954), a formula with no fitted constant, on the binding and kinetic energies of Hartree–Fock orbitals from PySCF 2.15.1. Those are in def2-TZVP. The level with the largest share (98%) of the orbital that ωB97X-D3(BJ)'s ion lacks is moved to ωB97M-V's vertical ionisation energy, as is any that lies above that, and the others keep Hartree–Fock's energies, which are often too deep. The rates depend strongly on those levels, so they're rougher than the peak. It's the total over all the ions that a collision gives, but leaves out excitation followed by autoionisation. Orbitals of like energies are listed together. Atoms beyond Ne have that basis uncontracted, and SBKJC core potentials, after Huo and Kim (Chem. Phys. Lett. 319, 576). Ionisation from those cores is left out.", "on_G₀W₀'s_levels": "The same sum, on ωB97X-D3(BJ)'s orbitals in that basis, with their binding energies from PySCF's G₀W₀ (density-fitted, by analytic continuation), and with no level moved. Each estimates a band of the photoelectron spectrum, without spin–orbit coupling, though beyond about 20 eV a real band often breaks up into satellites. Levels that DFT puts deeper than 40 eV only keep DFT's energies, and are marked so. A level's make-up is Löwdin's, in the free atoms' orbitals.", "dipole_and_polarisability": "ωB97M-V without its VV10 term, in PySCF, with all electrons in x2c-TZVPPall and diffuse functions. The polarisability is the electronic part alone, from the dipole in small static fields."}, "checks_against_measurements": ["On 1 measured peak cross section of a transition metal's compound, BEB on Hartree–Fock's levels is off by 0.30 Å² (2.0%), but that is too few to judge. BEB on G₀W₀'s levels is off by 9.7%.", "The rates, and the cross sections away from the peak, aren't checked.", "On 23 measured first photoelectron bands of transition metals' compounds (mostly closed shells), G₀W₀ is off by a mean of 0.25 eV (2.6%) and at most 0.7 eV, which passes the limit of 5% that was set beforehand. Their deeper levels aren't checked.", "On 16 measured polarisabilities (of hydrides, halides, three metallocenes and OsO4), ωB97M-V is off by a mean of 0.31 Å³ (3.6%), which passes the limit of 6% that was set beforehand, as do its trends. It had no case like this one, so this counts as unchecked."], "doubts": ["Some of these results are doubtful; see the notes after them."], "vertical_ionisation_energy_eV": {"ωB97M-V": 11.2, "PBE0-D3(BJ)": 11.04, "r²SCAN-D4": 10.87, "B2GP-PLYP-D3(BJ)": 11.26, "CCSD(T)": 11.06}, "Hartree–Fock_orbitals_[binding_eV,kinetic_eV,electrons]": [[12.5, 50.0, 2, "moved to the ionisation energy"], [13.6, 63.2, 2], [14.0, 59.0, 6], [16.5, 56.9, 4], [17.2, 52.2, 2], [18.2, 56.6, 4], [18.7, 46.9, 2], [20.1, 36.3, 2], [32.4, 51.7, 2], [35.0, 82.2, 4], [35.8, 78.4, 2], [63.9, 53.3, 6], [106.6, 39.9, 2], [425.0, 601.8, 2], [561.1, 794.7, 6]], "BEB_cross_section_Å²": {"12 eV": 0.0601, "15 eV": 0.471, "20 eV": 2.0, "30 eV": 5.08, "50 eV": 8.15, "70 eV": 9.25, "100 eV": 9.59, "200 eV": 8.36, "500 eV": 5.28, "1000 eV": 3.3}, "its_peak": {"eV": 97, "Å²": 9.6}, "BEB_rate_coefficient_for_Maxwellian_electrons_m³_per_s": {"kT = 2 eV": {"value": 7.2e-17, "with_the_methods'_highest_and_lowest_ionisation_energies": [7e-17, 8.1e-17]}, "kT = 3 eV": {"value": 8.3e-16, "with_the_methods'_highest_and_lowest_ionisation_energies": [8.2e-16, 8.8e-16]}, "kT = 5 eV": {"value": 7.3e-15, "with_the_methods'_highest_and_lowest_ionisation_energies": [7.3e-15, 7.6e-15]}, "kT = 10 eV": {"value": 4.9e-14, "with_the_methods'_highest_and_lowest_ionisation_energies": [4.9e-14, 5e-14]}}, "on_G₀W₀'s_levels": {"G₀W₀_levels_[binding_eV,kinetic_eV,electrons,make-up]": [[11.2, 52.7, 2, "63% N 2p, 36% O 2p"], [11.7, 66.1, 2, "99% O 2p"], [12.2, 62.6, 4, "90% O 2p"], [12.7, 60.7, 2, "90% O 2p"], [14.3, 58.3, 2, "66% O 2p"], [14.7, 58.0, 2, "55% O 2p, 30% Re 5d"], [15.1, 54.1, 2, "45% O 2p, 38% Re 5d"], [15.7, 55.4, 4, "56% O 2p, 36% Re 5d"], [16.6, 46.7, 2, "48% N 2p, 31% Re 5d"], [18.5, 36.9, 2, "61% N 2p, 26% H 1s"], [28.0, 52.8, 2, "63% N 2s, 28% H 1s"], [29.1, 83.6, 4, "82% O 2s"], [29.7, 79.3, 2, "78% O 2s"], [56.8, 53.2, 6, "96% Re 5p", "DFT's"], [94.8, 40.4, 2, "96% Re 5s", "DFT's"], [393.5, 601.4, 2, "100% N 1s", "DFT's"], [524.2, 793.9, 6, "100% O 1s", "DFT's"]], "BEB_cross_section_Å²": {"12 eV": 0.0687, "15 eV": 0.93, "20 eV": 3.23, "30 eV": 6.77, "50 eV": 10.2, "70 eV": 11.3, "100 eV": 11.5, "200 eV": 9.86, "500 eV": 6.15, "1000 eV": 3.82}, "its_peak": {"eV": 91, "Å²": 11.6}, "BEB_rate_coefficient_for_Maxwellian_electrons_m³_per_s": {"kT = 2 eV": 1.3e-16, "kT = 3 eV": 1.4e-15, "kT = 5 eV": 1.1e-14, "kT = 10 eV": 6.7e-14}, "agreement": "Its first level, at 11.24 eV, is within 1% of ωB97M-V's vertical ionisation energy. Its peak is 21% above that on Hartree–Fock's levels, and its rate at kT = 3 eV is 69% above theirs."}, "in_ωB97M-V": {"dipole_moment_D": 4.13, "mean_polarisability_Å³": 8.2}, "atoms_in_ωB97X-D3(BJ)_Å": "Re 0.000 0.000 0.000; O -0.451 -1.170 -1.136; O 0.328 1.502 -0.709; O -1.228 0.173 1.154; N 1.623 -0.604 0.815; H 2.268 0.023 1.272; H 1.804 -1.578 1.007", "notes_on_the_results": {"doubts": ["In the reference determinant of B2GP-PLYP-D3(BJ), ReO3(NH2)⁺ at the neutral's structure is a mixture of spins (⟨S²⟩ is 0.93, against 0.75 for a pure doublet), which makes B2GP-PLYP-D3(BJ) less sure."]}, "run_times": ["ωB97X-D3(BJ) relaxations of a neutral species, with its vibrations, and its single points in four functionals and with spin–orbit coupling, and its ions at that structure, its Hartree–Fock orbitals and its dipole in small fields, in PySCF (7 atoms): 571 s on 8 vCPUs (AMD EPYC).", "ωB97X-D3(BJ) single points of a neutral and its cation, with the neutral's Hartree–Fock orbitals and G0W0 levels, in PySCF (7 atoms): 40 s on 4 vCPUs (AMD EPYC)."]}